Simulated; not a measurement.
{"formula": "C14H12BrNO2", "space_group": "Pc", "property": "Bader charges", "method": {"name": "r²SCAN+rVV10, with Bader's analysis of the density", "program": "our DFT code", "known_error": "In our tests on over 100 crystals, our DFT code's and VASP's mean charges of an element differed by 0.01 e in the median, and by about 0.3 e at most, in perchlorates, where our DFT code's match a calculation with all the electrons."}, "notes": ["Sites are numbered by element in the order of the structure's list, and are given only where an element's atoms differ by 0.05 e or more.", "A Bader charge is not an oxidation state: in a salt it's usually smaller, and in an alloy it also counts how the atoms share the space.", "Our own script averages the atoms' charges, and gives any maximum of the density on a bond between two like atoms of a non-metal or metalloid to those atoms.", "The remaining notes are on the crystal's structure and ground state.", "In a crystal of molecules, the gap in r²SCAN+rVV10 was typically 35 to 45% narrower than by G₀W₀ in our tests."], "structure": {"cell": {"a": 13.982, "b": 6.646, "c": 6.437, "beta": 98.1}, "sites": [["C", "2a", 0, 0.174, 0], ["C", "2a", 0.0059, 0.3266, 0.4046], ["C", "2a", 0.0881, 0.1926, 0.1277], ["C", "2a", 0.0901, 0.2684, 0.3295], ["C", "2a", 0.3812, 0.2199, 0.0448], ["C", "2a", 0.4836, 0.2441, 0.78], ["C", "2a", 0.4903, 0.3014, 0.573], ["C", "2a", 0.5666, 0.1979, 0.9153], ["C", "2a", 0.5786, 0.3165, 0.5027], ["C", "2a", 0.6578, 0.2169, 0.8475], ["C", "2a", 0.6635, 0.276, 0.638], ["C", "2a", 0.7449, 0.1949, 0.9946], ["C", "2a", 0.914, 0.228, 0.0734], ["C", "2a", 0.9179, 0.3068, 0.2763], ["H", "2a", 0.009, 0.3885, 0.5611], ["H", "2a", 0.154, 0.1479, 0.0703], ["H", "2a", 0.3053, 0.248, 0.0544], ["H", "2a", 0.4007, 0.0685, 0.1013], ["H", "2a", 0.4253, 0.331, 0.14], ["H", "2a", 0.4239, 0.3371, 0.4712], ["H", "2a", 0.5636, 0.1511, 0.0755], ["H", "2a", 0.5842, 0.3656, 0.3443], ["H", "2a", 0.7377, 0.1663, 0.1594], ["H", "2a", 0.7996, 0.266, 0.6919], ["H", "2a", 0.8524, 0.3569, 0.3325], ["H", "2a", 0.9969, 0.1169, 0.8415], ["O", "2a", 0.392, 0.2433, 0.8298], ["O", "2a", 0.7483, 0.297, 0.5666], ["N", "2a", 0.8286, 0.2156, 0.9331], ["Br", "2a", 0.2097, 0.2903, 0.5091]], "relaxed_in": "r²SCAN+rVV10", "starting_structure": "a measured one from the Crystallography Open Database"}, "values": {"mean_charges_e": {"C": 0.17, "H": 0.12, "O": -1.19, "N": -1.34, "Br": -0.08}, "charges_of_unlike_sites_e": {"C1": -0.02, "C2": 0.0, "C3": 0.01, "C4": -0.12, "C5": 0.46, "C6": 0.51, "C7": -0.04, "C8": -0.02, "C9": -0.01, "C10": 0.0, "C11": 0.6, "C12": 0.68, "C13": 0.42, "C14": -0.04, "H1": 0.08, "H2": 0.07, "H3": 0.05, "H4": 0.05, "H5": 0.03, "H6": 0.07, "H7": 0.07, "H8": 0.07, "H9": 0.08, "H10": 0.63, "H11": 0.1, "H12": 0.08, "O1": -1.17, "O2": -1.22}, "mean_basin_volumes_Å3": {"C": 10.0, "H": 5.8, "O": 15.6, "N": 15.2, "Br": 38.7}}, "ground_state": {"method": "r²SCAN+rVV10", "program": "our DFT code", "energy_above_hull_meV_per_atom": 265, "magnetic_order": "none"}, "notes_on_the_results": {"notes": ["The remaining notes are on the crystal's structure and ground state.", "Its volume ends 7% smaller than in the measured structure from which it began. The calculation leaves out thermal and zero-point expansion."]}, "run_times": {"this_property": ["Our DFT code, r²SCAN+rVV10 single point with Bader charges (60 atoms, 72 k-points): 40 s on 16 vCPUs (Intel Xeon)."]}}